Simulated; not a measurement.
{"formula": "Sr2InGe2", "space_group": "P4/mbm", "property": "orbital make-up of the electronic states", "method": {"name": "r²SCAN, with Löwdin's projections of the states", "program": "our DFT code", "known_error": "In our tests on 61 crystals, our DFT code and VASP agreed within 0.05 eV on a centre and 1 point on a share nine times in ten, but another choice of orbitals often changes a share by 10 to 60% of itself, and typically moves a centre by 0.1 eV, or by 0.3 for an early metal's d and 0.7 for a metal's p."}, "notes": ["Our DFT code projects the states on free atoms' orbitals, made orthogonal by Löwdin's method, and our own script averages over energy, so counts and shares are approximate.", "A shell's centre is the mean energy of the middle 80% of its filled states, over all its element's atoms, and its marks are the means around their 10% and 90% points. Its count includes its share of the bonds, so a formally empty shell has one too.", "Energies are from the Fermi level, and states are counted down to −17 eV. A shell may have gaps between its marks, so its centre is a mean and needn't be a level. Weight in a distant band can pull a mark far out, and the centre too.", "Densities of states are of both spins, and are converged to about 5%, except beside narrow peaks and in dips. Those at the Fermi level are averaged over about 0.1 eV, so beside a steep edge they take in its tail.", "The rest of the states lies in shells that aren't named, such as most elements' outer s, or in no orbital, as between the atoms. Most metals' empty p shells aren't projected on, so their neighbours' counts and shares take in part of that weight.", "The empty d shell of Sr is projected on for the shares, and not for the counts.", "The d shell of Sr is wide enough to take in part of the neighbours' states, so its weight at the Fermi level can be too high.", "These states are calculated without spin–orbit coupling, which would split In 5p."], "values": {"filled_shells": {"In 5s": {"electrons_per_atom": 1.3, "centre_eV": -5.24, "lower_mark_eV": -8.0, "upper_mark_eV": -2.0}, "In 5p": {"electrons_per_atom": 2.3, "centre_eV": -2.13, "lower_mark_eV": -7.4, "upper_mark_eV": -0.3}, "Ge 4s": {"electrons_per_atom": 1.5, "centre_eV": -8.06, "lower_mark_eV": -9.7, "upper_mark_eV": -3.9}, "Ge 4p": {"electrons_per_atom": 3.4, "centre_eV": -1.98, "lower_mark_eV": -5.4, "upper_mark_eV": -0.4}}, "states_at_the_fermi_level_per_eV_per_atom": 0.42, "mean_states_per_eV_per_atom_in_ranges_from_the_fermi_level": {"−1.5 to 0 eV": 0.62, "−0.3 to 0 eV": 0.58, "0 to 0.3 eV": 0.34, "0 to 1.5 eV": 0.34}, "shares_at_the_fermi_level_percent": {"Ge 4p": 40, "Sr 4d": 37, "In 5p": 14, "In 5s": 4, "Ge 4s": 3, "the rest": 3}, "states_at_the_fermi_level_per_eV_per_atom_of_its_element": {"Sr 4d": 0.39, "In 5s": 0.095, "In 5p": 0.29, "Ge 4s": 0.027, "Ge 4p": 0.42}}, "structure": {"cell": {"a": 7.541, "c": 4.808}, "sites": [["Sr", "4g", 0.1762, 0.6762, 0], ["In", "2b", 0, 0, 0.5], ["Ge", "4h", 0.3808, 0.8808, 0.5]], "relaxed_in": "r²SCAN", "starting_structure": "a calculated one from the Alexandria database"}, "ground_state": {"method": "r²SCAN", "program": "our DFT code", "energy_above_hull_meV_per_atom": 56, "magnetic_order": "none"}, "notes_on_the_results": {"notes": ["Within 1.5 eV of the Fermi level the density of states, per eV and atom and averaged over about 0.1 eV, is highest (0.82) at −1.45 eV. It stays above half of that from −2.83 to +0.03 eV, which reaches beyond those 1.5 eV. Within 1.5 eV of the Fermi level it is lowest (0.30) at +0.30 eV."]}, "run_times": {"this_property": ["Our DFT code, r²SCAN single point with density of states, 2 runs (10 atoms, 200 k-points, 1,134-point k-mesh for the density of states): 20 to 26 s each on 16 vCPUs.", "Of these, the runs added for the analysis of the shells (methods run: r²SCAN) used 5.3 vCPU-minutes.", "Of these, the runs added for the analysis of the Fermi level (methods run: r²SCAN) used 6.9 vCPU-minutes.", "A calculation may also rest on runs that weren't added for it."]}}